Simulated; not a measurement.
{"formula": "PtIn6Ga2O8", "space_group": "Fm-3m", "property": "infrared spectrum", "method": {"name": "r²SCAN, from the harmonic vibrations at Γ and the Born charges", "program": "dft", "known_error": "In our tests of r²SCAN on 200 measured infrared and Raman lines of 41 crystals, half of the frequencies were within 1.6% and nine in ten within 7%, soft ones worst, but no intensity was compared with a measurement."}, "notes": ["The lines are at their harmonic, transverse frequencies. Stability away from Γ wasn't calculated. Intensities are areas, averaged over directions and for a mole of the formula as it's written. A relative one has the largest as 100, and is null where symmetry forbids the line. Only the main shares of the kinetic energy are given. A line with no motion named may still stretch bonds.", "The values leave out spin–orbit coupling.", "The remaining notes are on the crystal's structure and ground state.", "The gap of an oxide of Zn, Cd, In or tetravalent Sn in r²SCAN is often half the real one.", "With spin–orbit coupling a gap in r²SCAN is usually too narrow, so it needn't be nearer the real one than the gap without."], "structure": {"cell": {"a": 10.03}, "sites": [["Pt", "4a", 0, 0, 0], ["In", "24e", 0.2537, 0, 0], ["Ga", "8c", 0.25, 0.25, 0.25], ["O", "32f", 0.3587, 0.3587, 0.3587]], "relaxed_in": "r²SCAN", "starting_structure": "a calculated one from the Materials Project"}, "values": {"infrared_active_lines": 5, "strongest_line_cm-1": 357, "its_intensity_km_per_mol": 10838, "total_intensity_km_per_mol": 12979, "highest_polar_longitudinal_frequency_cm-1": 567, "lines": [{"frequency_cm-1": 69, "symmetry": "T1g", "relative_intensity": null, "raman_active": false, "kinetic_energy": "In 95%"}, {"frequency_cm-1": 103, "symmetry": "T2u", "relative_intensity": null, "raman_active": false, "kinetic_energy": "In 99%"}, {"frequency_cm-1": 115, "symmetry": "T2g", "relative_intensity": null, "raman_active": true, "kinetic_energy": "In 62%, Ga 32%"}, {"frequency_cm-1": 122, "symmetry": "T1u", "relative_intensity": 0, "raman_active": false, "kinetic_energy": "Pt 40%, In 37%, Ga 20%"}, {"frequency_cm-1": 181, "symmetry": "Eg", "relative_intensity": null, "raman_active": true, "kinetic_energy": "In 98%"}, {"frequency_cm-1": 211, "symmetry": "T1u", "relative_intensity": 12, "raman_active": false, "kinetic_energy": "Ga 43%, In 37%"}, {"frequency_cm-1": 227, "symmetry": "T2g", "relative_intensity": null, "raman_active": true, "kinetic_energy": "Ga 52%, In 37%"}, {"frequency_cm-1": 246, "symmetry": "T1u", "relative_intensity": 0, "raman_active": false, "kinetic_energy": "In 61%, Pt 33%"}, {"frequency_cm-1": 254, "symmetry": "A1g", "relative_intensity": null, "raman_active": true, "kinetic_energy": "In 100%"}, {"frequency_cm-1": 289, "symmetry": "T1g", "relative_intensity": null, "raman_active": false, "kinetic_energy": "O 95%", "motion": "turns GaO₄ groups"}, {"frequency_cm-1": 337, "symmetry": "Eu", "relative_intensity": null, "raman_active": false, "kinetic_energy": "O 100%", "motion": "bends GaO₄ groups"}, {"frequency_cm-1": 357, "symmetry": "T1u", "relative_intensity": 100, "raman_active": false, "kinetic_energy": "O 82%", "motion": "bends GaO₄ groups"}, {"frequency_cm-1": 383, "symmetry": "T2u", "relative_intensity": null, "raman_active": false, "kinetic_energy": "O 99%", "motion": "turns GaO₄ groups"}, {"frequency_cm-1": 403, "symmetry": "T2g", "relative_intensity": null, "raman_active": true, "kinetic_energy": "O 98%", "motion": "bends GaO₄ groups"}, {"frequency_cm-1": 448, "symmetry": "Eg", "relative_intensity": null, "raman_active": true, "kinetic_energy": "O 98%", "motion": "bends GaO₄ groups"}, {"frequency_cm-1": 491, "symmetry": "T2g", "relative_intensity": null, "raman_active": true, "kinetic_energy": "O 85%", "motion": "stretches Ga–O antisymmetrically"}, {"frequency_cm-1": 549, "symmetry": "T1u", "relative_intensity": 7, "raman_active": false, "kinetic_energy": "O 90%", "motion": "stretches Ga–O antisymmetrically"}, {"frequency_cm-1": 563, "symmetry": "A2u", "relative_intensity": null, "raman_active": false, "kinetic_energy": "O 100%", "motion": "stretches Ga–O symmetrically"}, {"frequency_cm-1": 626, "symmetry": "A1g", "relative_intensity": null, "raman_active": true, "kinetic_energy": "O 100%", "motion": "stretches Ga–O symmetrically"}]}, "ground_state": {"method": "r²SCAN", "program": "dft", "energy_above_hull_meV_per_atom": 0, "magnetic_order": "none"}, "notes_on_the_results": {"notes": ["By symmetry, the optical modes are 2A1g + 2Eg + 4T2g, seen in Raman spectra alone; 5T1u, seen in infrared spectra alone; and A2u + Eu + 2T1g + 2T2u, seen in neither.", "The Born charges, as means over directions and each element's atoms, are −2.52 for Pt, 3.07 for In, 2.84 for Ga and −2.70 for O. A flat surface's strongest phonon polariton, at which the permittivity is −1, lies at 469 cm⁻¹."]}, "run_times": {"this_property": ["r²SCAN DFPT Γ-point phonons, permittivity and Born charges with their ground state (17 atoms, 5×5×5 k-mesh, 5×5×5 k-mesh for the density and further k-points of its own for the field's response): 1.8 min on 16 vCPUs (AMD EPYC)."]}}